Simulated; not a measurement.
{"formula": "C12H12CdI2N6", "space_group": "P-1", "property": "relaxed structure and formation energy", "method": {"name": "r²SCAN+rVV10", "program": "dft", "known_error": "On molecular and organic crystals with hydrogen in our tests, none with a Hubbard U, it put 14 formation energies 0.1 eV per atom below their measured enthalpies, and made volumes 5% too small, on average. Its competing phases and elements may have used any of our builds. Put on one zero, their energies agreed within 0.13 meV per atom in nine of ten, but about one magnetic run in fifty ended in another state."}, "notes": ["The values with spin–orbit coupling rest on a further run, with no atom moved. All the others leave it out.", "The hull is built from a list of measured and predicted phases of these elements, in the same method. Most of those were relaxed by a learned potential and then loosely by DFT, which in a few left the potential's cell as it was.", "The formation energy leaves out zero-point energy, which matters with so much hydrogen.", "An organic compound can lie far above the hull and still keep, since its bonds change only over high barriers.", "The groups are judged by their atoms' distances, and leave out bonds to metals.", "A label such as C1 counts that element's sites, in the structure's order.", "The formation energy is relative to hcp Cd, graphite, N₂ molecules, H₂ molecules and solid I₂.", "Our list of phases has no other structure of this formula, so none was compared.", "The gap in r²SCAN+rVV10 is typically 20 to 30% too narrow, by our tests."], "values": {"formation_energy_eV_per_atom": -0.024, "energy_above_hull_meV_per_atom": 249, "cohesive_energy_eV_per_atom": 4.68, "band_gap_eV": 1.63, "gap_is_direct": true, "least_direct_gap_eV": 1.63, "density_g_per_cm3": 2.58, "volume_Å3_per_atom": 11.84, "magnetic_order": "none", "formation_energy_with_spin_orbit_eV_per_atom": -0.022, "band_gap_with_spin_orbit_eV": 1.55, "least_direct_gap_with_spin_orbit_eV": 1.55, "covalent_groups_of_non_metals_per_formula_unit": {"C12H12N6": 1}, "dimensions_of_bonding": 2, "is_polar": false, "nearest_neighbours_Å": {"C–H": 1.08, "C–N": 1.3, "Cd–N": 2.43, "Cd–I": 2.89}, "neighbours": {"Cd": "2 N at 2.43 Å (180° apart) and 4 I (2 at 2.89 and 2 at 3.03 Å) [CdN₂I₄ octahedron, angles 87 to 93°]", "C1, C2 and C3": "1 H at 1.08 to 1.09 Å, 1 N at 1.33 to 1.34 Å and 1 C at 1.39 to 1.40 Å (N–C–C 121 to 122°)", "C4 and C6": "1 N at 1.30 to 1.34 Å and 2 C at 1.40 to 1.49 Å", "C5": "3 H (2 at 1.09 and 1 at 1.10 Å) and 1 C at 1.49 Å", "N1": "2 C at 1.33 and 1.34 Å (118° apart) and 1 Cd at 2.43 Å", "N2": "2 C at 1.33 and 1.34 Å (117° apart)", "N3": "1 C at 1.30 Å and 1 N at 1.37 Å (C–N–N 114°)", "H1, H2, H3, H4, H5 and H6": "1 C at 1.08 to 1.10 Å", "I": "2 Cd at 2.89 and 3.03 Å (87° apart)"}, "shortest_distances_of_other_pairs_Å": {"Cd–C": 3.31}, "lowest_mixture_of_other_formulas": [{"formula": "Cd(NH3)2I2", "space_group": "C2/m", "share_of_atoms": 0.333, "formation_energy_eV_per_atom": -0.53, "structure_is_by_analogy": true}, {"formula": "C", "share_of_atoms": 0.318}, {"formula": "C3H6N6", "space_group": "P2_1/c", "share_of_atoms": 0.227, "formation_energy_eV_per_atom": -0.23}, {"formula": "NH3", "space_group": "P2_13", "share_of_atoms": 0.121, "formation_energy_eV_per_atom": -0.365, "structure_is_from": "the Materials Project"}], "energy_above_that_mixture_meV_per_atom": 249}, "measured": ["Measured at an unlisted temperature: a = 4.120 Å, b = 8.016 Å, c = 12.439 Å, α = 91.74°, β = 94.10° and γ = 94.72° (Bai et al., CrystEngComm, 2012; COD 7207333). The relaxed volume is 4.2% smaller. In the measured cell, the relaxed fractional coordinates put every atom but H within 0.12 Å of its measured place, and every H within 0.24 Å. A measured place of H is often rough, above all where it was found with X-rays, which hardly see H and put it too near the atom that it is bonded to.", "Measured: volume 12.37 Å³/atom (296 K, diffraction)."], "structure": {"cell": {"a": 4.063, "b": 7.872, "c": 12.34, "alpha": 91.58, "beta": 92.91, "gamma": 97.23}, "sites": [["Cd", "1a", 0, 0, 0], ["C", "2i", 0.0138, 0.6558, 0.8379], ["C", "2i", 0.0005, 0.4434, 0.2575], ["C", "2i", 0.1505, 0.1233, 0.2587], ["C", "2i", 0.1795, 0.227, 0.3537], ["C", "2i", 0.26, 0.2675, 0.5587], ["C", "2i", 0.3009, 0.1655, 0.4582], ["N", "2i", 0.0562, 0.1828, 0.1637], ["N", "2i", 0.0963, 0.3862, 0.3529], ["N", "2i", 0.442, 0.0271, 0.4511], ["H", "2i", 0.0665, 0.4275, 0.7442], ["H", "2i", 0.0177, 0.3134, 0.5557], ["H", "2i", 0.0867, 0.6069, 0.9155], ["H", "2i", 0.2051, -0.0078, 0.2603], ["H", "2i", 0.2977, 0.1934, 0.6303], ["H", "2i", 0.4434, 0.3827, 0.5636], ["I", "2i", 0.5146, 0.2222, 0.9012]], "relaxed_in": "r²SCAN+rVV10", "before_relaxation": {"source": "a measured one from the Crystallography Open Database", "space_group": "P-1", "cell": {"a": 4.12, "b": 8.016, "c": 12.439, "alpha": 91.74, "beta": 94.1, "gamma": 94.72}, "sites": [["Cd", "1a", 0, 0, 0], ["C", "2i", 0.0077, 0.6572, 0.8406], ["C", "2i", 0.016, 0.4419, 0.2516], ["C", "2i", 0.1557, 0.1262, 0.2575], ["C", "2i", 0.1875, 0.2286, 0.3505], ["C", "2i", 0.2707, 0.2675, 0.5555], ["C", "2i", 0.3115, 0.1665, 0.456], ["N", "2i", 0.0589, 0.1825, 0.1616], ["N", "2i", 0.1125, 0.3871, 0.3479], ["N", "2i", 0.4423, 0.0276, 0.4496], ["H", "2i", 0.0373, 0.4479, 0.7531], ["H", "2i", 0.0552, 0.3054, 0.5522], ["H", "2i", 0.0715, 0.6122, 0.9061], ["H", "2i", 0.2034, 0.0152, 0.2623], ["H", "2i", 0.3008, 0.2, 0.6173], ["H", "2i", 0.4296, 0.3625, 0.5613], ["I", "2i", 0.4922, 0.2122, 0.9028]]}}, "notes_on_the_results": {"notes": ["DFT reaches this structure both by itself and after a learned potential has taken the relaxation's first steps. No distortion of lower symmetry was looked for, except any that an order of spins or orbitals brings, so the crystal may be unstable against one.", "Through its 2 N and 4 I, Cd shares edges with 2 Cd. That count leaves out C.", "The strongest bonds, judged by their lengths, form layers, and the shortest contact between those is H–H at 2.46 Å. Between atoms other than H it is C–N at 3.42 Å.", "No moments survive from a start with parallel spins.", "The band gap is direct, at the zone-boundary point k = (0, 0.5, 0). Here k is in the reciprocal axes of the conventional cell."]}, "run_times": {"relaxation_and_ground_state": ["The learned potential PET-MAD, first guess at the structure, which DFT may not use (33 atoms): 19 s on 4 vCPUs (Intel Xeon).", "r²SCAN+rVV10 single point, 3 runs (33 atoms): from 5 s (16 k-points) to 12 s (24 k-points, spin-polarised) on 16 vCPUs (AMD EPYC), summing to 26 s.", "r²SCAN+rVV10 relaxation, 5 runs (33 atoms): from 10 s (30 k-points, 2 steps) to 38 s (24 k-points, 16 steps) on 16 vCPUs (AMD EPYC), summing to 1.7 min.", "r²SCAN+rVV10 single point with band energies, 2 runs (33 atoms, 30 k-points): 13 s (bands at 24 k-points) and 23 s (bands at 124 k-points) on 16 vCPUs.", "r²SCAN+rVV10+SOC single point with band energies (33 atoms, 16 k-points, bands at 12 k-points): 17 s on 16 vCPUs (AMD EPYC).", "Together these used 49 vCPU-minutes."]}}